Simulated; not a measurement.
{"formula": "Sr4SiAt4", "space_group": "C2/m", "property": "electric field gradients and quadrupole couplings", "method": {"name": "r²SCAN+rVV10", "program": "dft", "known_error": "In our tests on 74 crystals, 83 quadrupole couplings of various elements lay typically 10% from the measured ones, and within 25% four times in five, though small ones can be far off."}, "notes": ["The gradients are for atoms at rest. Vzz is the tensor's principal value of largest size. A coupling is the size of eQVzz/h, for the isotope's tabulated quadrupole moment Q (Stone, IAEA, INDC(NDS)-0833, 2021). A site's number counts its element's sites in the structure's order.", "Spin–orbit coupling is left out, which can move the gradients at and beside At. In our tests it moved some heavy elements' by next to nothing, and Bi's in Bi₂Se₃ by over half.", "We haven't compared a gradient at At1 and At2 with measurement, so the known error doesn't cover it.", "The remaining notes are on the crystal's structure and ground state.", "Nearly all the compounds of At from which the hull is built are copies of like elements' compounds, so a missing competing phase is likelier than usual.", "Spin–orbit coupling, left out unless a result names it, is strong in At. In our r²SCAN tests it raised four astatides' formation energies by 0.2 eV per At atom, lowered KAtF₄'s by as much, and narrowed the astatides' gaps by up to 0.9 eV."], "caution": "Some of these results are doubtful; see the notes after them.", "structure": {"cell": {"a": 15.892, "b": 4.733, "c": 11.608, "beta": 120.01}, "sites": [["Sr", "4i", 0.1781, 0, 0.275], ["Sr", "4i", 0.4165, 0, 0.0846], ["Si", "2a", 0, 0, 0], ["At", "4i", 0.1884, 0, 0.789], ["At", "4i", 0.396, 0, 0.5805]], "relaxed_in": "r²SCAN+rVV10", "starting_structure": "a guess, made by putting other elements into another crystal's structure, with its cell estimated from like compounds, by learned potentials and a fit to DFT's volumes"}, "values": {"sites": {"Sr1": {"Vzz_1e21_V_per_m2": -6.3, "asymmetry": 0.08, "Vzz_axis": "towards a neighbouring Si", "isotope": "87Sr", "quadrupole_coupling_size_MHz": 46.5, "highest_NQR_line_MHz": 7.74}, "Sr2": {"Vzz_1e21_V_per_m2": -5.48, "asymmetry": 0.99, "isotope": "87Sr", "quadrupole_coupling_size_MHz": 40.4, "highest_NQR_line_MHz": 6.17}, "Si": {"Vzz_1e21_V_per_m2": 0.65, "asymmetry": 0.9}, "At1": {"Vzz_1e21_V_per_m2": -17.3, "asymmetry": 0.09}, "At2": {"Vzz_1e21_V_per_m2": 11.8, "asymmetry": 0.68}}}, "ground_state": {"method": "r²SCAN+rVV10", "program": "dft", "energy_above_hull_meV_per_atom": 0, "magnetic_order": "none"}, "notes_on_the_results": {"notes": ["Where the asymmetry is near 1, Vzz's sign and axis say little.", "The remaining notes are on the crystal's structure and ground state.", "At its size, the gap in r²SCAN+rVV10 is typically 20 to 40% too narrow, by our tests, and can be under half the real one."]}, "run_times": {"this_property": ["r²SCAN+rVV10 single point with electric field gradients (9 atoms, 108 k-points): 54 s on 4 vCPUs (Intel Xeon)."]}}